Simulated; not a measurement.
{"formula": "Ni21Sb2P6", "space_group": "Fm-3m", "property": "relaxed structure and formation energy", "method": {"name": "r²SCAN", "program": "dft", "known_error": "On compounds other than oxides and halides in our tests, it missed measured formation enthalpies by 0.06 eV per atom and volumes by 1.6% on average. Its competing phases and elements may have used any of our builds. Put on one zero, their energies agreed within 0.13 meV per atom in nine of ten, but about one magnetic run in fifty ended in another state."}, "notes": ["A learned potential took the relaxation's first steps, and DFT finished it. No distortion of lower symmetry was looked for, except any that an order of spins or orbitals brings, so the crystal may be unstable against one.", "The values with spin–orbit coupling rest on a further run, with no atom moved. All the others leave it out.", "The hull is built from a list of measured and predicted phases of these elements, in the same method. Most of those were relaxed by a learned potential and then loosely by DFT, which in a few left the potential's cell as it was.", "In our tests the cohesive energies of 22 transition metals missed by 0.4 eV per atom on average, and a compound carries its elements' errors in proportion.", "The states at the Fermi level are averaged over about 0.1 eV.", "A label such as Ni1 counts that element's sites, in the structure's order.", "Our list of phases has no other structure of this formula, so none was compared."], "structure": {"cell": {"a": 11.018}, "sites": [["Ni", "4a", 0, 0, 0], ["Ni", "32f", 0.3825, 0.3825, 0.3825], ["Ni", "48h", 0, 0.1739, 0.1739], ["Sb", "8c", 0.25, 0.25, 0.25], ["P", "24e", 0.2623, 0, 0]], "relaxed_in": "r²SCAN", "before_relaxation": {"source": "a calculated one from the Alexandria database", "space_group": "Fm-3m", "cell": {"a": 11.131}, "sites": [["Ni", "4a", 0, 0, 0], ["Ni", "32f", 0.3826, 0.3826, 0.3826], ["Ni", "48h", 0, 0.1736, 0.1736], ["Sb", "8c", 0.25, 0.25, 0.25], ["P", "24e", 0.2625, 0, 0]]}}, "values": {"formation_energy_eV_per_atom": -0.378, "energy_above_hull_meV_per_atom": 20, "cohesive_energy_eV_per_atom": 4.62, "band_gap_eV": 0.0, "states_at_fermi_level_per_eV_per_atom": 0.52, "unenhanced_sommerfeld_coefficient_mJ_per_K2_per_mol_of_atoms": 1.21, "density_g_per_cm3": 8.25, "volume_Å3_per_atom": 11.53, "magnetic_order": "none", "formation_energy_with_spin_orbit_eV_per_atom": -0.376, "band_gap_with_spin_orbit_eV": 0.0, "states_at_fermi_level_with_spin_orbit_per_eV_per_atom": 0.51, "dimensions_of_bonding": 3, "is_polar": false, "nearest_neighbours_Å": {"Ni–P": 2.15, "Ni–Ni": 2.37, "Ni–Sb": 2.53}, "neighbours": {"Ni1": "12 Ni at 2.71 Å and 6 P at 2.89 Å [NiP₆ octahedron]", "Ni2": "3 P at 2.26 Å, 1 Sb at 2.53 Å and 9 Ni (3 at 2.59 and 6 at 2.71 Å)", "Ni3": "2 P at 2.15 Å (144° apart), 10 Ni (1 at 2.37 and 9 at 2.71 Å) and 2 Sb at 3.00 Å", "Sb": "16 Ni (4 at 2.53 and 12 at 3.00 Å)", "P": "9 Ni (4 at 2.15, 4 at 2.26 and 1 at 2.89 Å)"}, "lowest_mixture_of_other_formulas": [{"formula": "Ni3P", "space_group": "I-4", "share_of_atoms": 0.828, "formation_energy_eV_per_atom": -0.438, "structure_is_from": "the Materials Project"}, {"formula": "NiSb", "space_group": "P6_3/mmc", "share_of_atoms": 0.138, "formation_energy_eV_per_atom": -0.255, "structure_is_from": "the Materials Project"}, {"formula": "Ni", "share_of_atoms": 0.035}], "energy_above_that_mixture_meV_per_atom": 20}, "notes_on_the_results": {"notes": ["Through its 6 P, Ni1 shares edges with 12 Ni, and corners with 24 Ni (Ni–P–Ni 126°). Through its 3 P, Ni2 shares edges with 3 Ni, and corners with 18 Ni (Ni–P–Ni 76 to 141°). Through its 2 P, Ni3 shares an edge with 1 Ni, and corners with 14 Ni (Ni–P–Ni 76 to 141°). That count leaves out Sb.", "The formation energy is relative to ferromagnetic fcc Ni, rhombohedral Sb and black P (measured enthalpies usually start from red P or else from white P, which lies higher).", "No lower state came from starting with parallel or opposed spins."]}, "run_times": {"relaxation_and_ground_state": ["The learned potential PET-OMat, first guess at the structure, which DFT may not use (29 atoms): 9 s on 4 vCPUs (Intel Xeon).", "r²SCAN single point, 3 runs (29 atoms): from 20 s (128 k-points, light settings) to 48 s (3×3×3 k-mesh, spin-polarised) on 4 vCPUs (Intel Xeon), summing to 89 s.", "r²SCAN single point, 6 runs: from 9 s (29 atoms, 7×7×7 k-mesh) to 2.2 min (58 atoms, 64 k-points, spin-polarised, light settings) on 16 vCPUs, summing to 4.3 min.", "r²SCAN relaxation (29 atoms, 5×5×5 k-mesh, 5 steps): 11 s on 16 vCPUs (Intel Xeon).", "r²SCAN single point with band energies (29 atoms, 5×5×5 k-mesh, bands at 47 k-points): 17 s on 16 vCPUs (Intel Xeon).", "r²SCAN single point with density of states (29 atoms, 4×4×4 k-mesh, 8×8×8 k-mesh for the density of states): 38 s on 16 vCPUs (Intel Xeon).", "r²SCAN+SOC single point with density of states (29 atoms, 4×4×4 k-mesh, 8×8×8 k-mesh for the density of states): 30 s on 16 vCPUs (AMD EPYC).", "Together these used 1.7 vCPU-hours."]}}